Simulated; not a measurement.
{"formula": "La2HfO5", "space_group": "Cmcm", "property": "lattice thermal conductivity", "of": {"temperature_K": 600}, "method": {"name": "the phonons' Boltzmann equation with three-phonon, four-phonon and isotope scattering, and wave-like tunnelling between branches, on forces from r²SCAN", "program": "The DFT code, phono3py 4.13 and FourPhonon 1.3, with our own scripts for the force constants", "known_error": "In our test of r²SCAN near 300 K on 7 crystals with such strongly damped phonons, it was typically a factor of 1.4 from the measured value, and mostly too low."}, "notes": ["The crystal is taken as perfectly ordered, and any mixing of its elements on one kind of site, as in a solid solution, would usually lower the conductivity, and greatly if their masses differ widely.", "The conductivity is a mean over directions, for the perfect lattice as it is at 0 K, whether or not that survives to this temperature.", "The force constants were fitted to the forces in 86 randomly displaced supercells, with Born charges found by perturbation theory with r²SCAN.", "The strongest bonds set the cubic forces' share, which says little of a loosely held atom.", "The carriers' medians are weighted by the heat that each mode carries, and that of the free path needn't be the product of the other two. These medians follow whichever modes still carry the heat, so more scattering can raise them.", "Branches are counted from the lowest at each wavevector.", "The phonons' mesh has 550 wavevectors, and a listed mode's share of the heat is that of all its equivalent wavevectors together. The modes nearest Γ also stand for the longer waves that the mesh misses, so their shares, and those of the lowest frequencies, depend on the mesh.", "Tunnelling between branches is in the conductivity, and is left out of the shares of the heat and of the medians.", "Wavevectors q are in the reciprocal axes of the conventional cell. After ≡ comes the shortest equivalent one.", "The values leave out spin–orbit coupling.", "The remaining notes are on the crystal's structure and ground state.", "The gap in r²SCAN is typically 20 to 30% too narrow, by our tests."], "caution": "Some of these results are doubtful; see the notes after them.", "values": {"conductivity_W_per_m_K": 2.9, "conductivity_by_axis_W_per_m_K": {"a": 3.1, "b": 2.1, "c": 3.3}, "isotopically_pure_conductivity_W_per_m_K": 2.9, "conductivity_in_100_nm_grains_W_per_m_K": 2.4, "conductivity_by_axis_within_one_100_nm_grain_W_per_m_K": {"a": 2.7, "b": 1.8, "c": 2.7}, "frequency_below_which_heat_is_carried_in_100_nm_grains_cm-1": {"50%": 67, "90%": 239}, "percent_of_heat_by_the_lowest_three_branches_in_100_nm_grains": 52, "lattice_thermal_diffusivity_mm2_per_s": 1.3, "isochoric_heat_capacity_MJ_per_m3_K": 2.24, "heat_carriers": {"median_free_path_nm": 13, "median_speed_km_per_s": 2.5, "median_lifetime_ps": 4.0, "percent_of_heat_capacity_that_carries_half_the_heat": 1.5}, "frequency_below_which_heat_is_carried_cm-1": {"50%": 54, "90%": 197}, "percent_of_heat_by_frequency_cm-1": {"0 to 50": 46, "50 to 100": 28, "100 to 150": 11, "150 to 200": 5, "200 to 250": 2, "250 to 300": 1, "300 to 350": 2, "over 350": 5}, "percent_of_heat_by_branch": {"1": 24, "2": 24, "3": 12, "4": 7, "5": 5, "6": 2, "7 to 48": 26}, "modes_that_carry_the_most_heat": [{"branch": 2, "at": "q = (0, 1/5, 1/5)", "equivalent_wavevectors": 4, "frequency_cm-1": 26, "speed_km_per_s": 3.1, "lifetime_ps": 48, "percent_of_heat": 3.3}, {"branch": 1, "at": "q = (1/11, 1/5, 1/5)", "equivalent_wavevectors": 8, "frequency_cm-1": 29, "speed_km_per_s": 3.1, "lifetime_ps": 18, "percent_of_heat": 2.3}, {"branch": 2, "at": "q = (0, 0, 1/5)", "equivalent_wavevectors": 2, "frequency_cm-1": 15, "speed_km_per_s": 2.5, "lifetime_ps": 86, "percent_of_heat": 2.1}, {"branch": 2, "at": "q = (1/11, 0, 0)", "equivalent_wavevectors": 2, "frequency_cm-1": 18, "speed_km_per_s": 2.5, "lifetime_ps": 63, "percent_of_heat": 2.0}, {"branch": 1, "at": "q = (0, 1/5, 1/5)", "equivalent_wavevectors": 4, "frequency_cm-1": 15, "speed_km_per_s": 2.4, "lifetime_ps": 43, "percent_of_heat": 1.8}, {"branch": 1, "at": "q = (1/11, 1/5, 0)", "equivalent_wavevectors": 4, "frequency_cm-1": 23, "speed_km_per_s": 2.4, "lifetime_ps": 28, "percent_of_heat": 1.3}, {"branch": 2, "at": "q = (1/11, 1/5, 1/5)", "equivalent_wavevectors": 8, "frequency_cm-1": 30, "speed_km_per_s": 2.8, "lifetime_ps": 12, "percent_of_heat": 1.2}, {"branch": 3, "at": "q = (0, 0, 1/5)", "equivalent_wavevectors": 2, "frequency_cm-1": 34, "speed_km_per_s": 5.6, "lifetime_ps": 9.4, "percent_of_heat": 1.2}], "heat_capacity_weighted_anharmonic_linewidth_percent_of_frequency": 5.6, "cubic_forces_at_classical_thermal_displacements_percent_of_harmonic": 21, "four_phonon_percent_of_heat_carrying_phonons_scattering": 13, "tunnelling_percent_of_conductivity": 18}, "structure": {"cell": {"a": 4.194, "b": 12.028, "c": 11.141}, "sites": [["La", "8f", 0, 0.1386, 0.0719], ["Hf", "4c", 0, 0.8311, 0.25], ["O", "4c", 0, 0.2839, 0.25], ["O", "8f", 0, 0.0504, 0.6204], ["O", "8f", 0, 0.2807, 0.5966]], "relaxed_in": "r²SCAN", "starting_structure": "a calculated one from the Materials Project"}, "ground_state": {"method": "r²SCAN", "program": "dft", "energy_above_hull_meV_per_atom": 107, "magnetic_order": "none"}, "notes_on_the_results": {"notes": ["The conductivity would be 14% higher without four-phonon scattering, and 3% lower in the relaxation-time approximation.", "Our own correction for the longest sound waves, which phono3py's mesh samples poorly, gives 8% of the conductivity.", "The grains' walls are taken to scatter every phonon. The conductivity in grains includes 0.50 W/(m K) of tunnelling, which was calculated again with the walls' scattering added to the modes' widths. The values by axis within one grain include tunnelling.", "Tunnelling isn't calculated again for the mean values without four-phonon scattering and with one isotope of each element, but is held at 0.50 W/(m K).", "By the fitted force constants, the lowest optical mode at Γ is 54 cm⁻¹, moving the atoms mostly along a, with 78% of its kinetic energy on Hf, 12% on La and 10% on O; and the lowest mode of the waves that double the cell, at the zone-boundary point q = (1, 0, 0) ≡ (0, 1, 0), is 7 cm⁻¹, moving the atoms mostly along a, with 51% of its kinetic energy on La, 34% on Hf and 14% on O. Under 40 cm⁻¹ the fit can be off by tens of cm⁻¹, and can hide a weak instability. A mode can be low because its atoms are heavy, so these shares needn't show which atom is held most loosely.", "At 600 K its phonons are strongly damped. Heat then also shifts their frequencies, which is left out, and can change the value by a third or more.", "In its harmonic spectrum, by frozen waves, a mode at Γ or on the zone's boundary is too soft, beside the calculation's noise, to be sure of its frequency or that it's real.", "The remaining notes are on the crystal's structure and ground state.", "Another structure of this formula, one from the Materials Project in space group Pnma, lies 80 meV per atom below the crystal."]}, "run_times": {"this_property": ["Drawing of randomly displaced supercells: 1 s on 4 vCPUs (AMD EPYC).", "r²SCAN single point, 34 runs: from 9 s (64 atoms, 4 k-points) to 47 s (80 atoms, 2×2×2 k-mesh) on 16 vCPUs (Intel Xeon), summing to 9.7 min.", "r²SCAN single point, 56 runs: from 14 s (48 atoms, 2 k-points) to 57 s (80 atoms, 2 k-points) on 4 vCPUs (Intel Xeon), summing to 29 min.", "r²SCAN DFPT permittivity and Born charges with their ground state (16 atoms, 40 k-points, further k-points of its own for the field's response): 28 s on 16 vCPUs (Intel Xeon).", "phono3py and FourPhonon, phonon Boltzmann transport with three-phonon scattering and randomly sampled four-phonon processes, after a fit of force constants to given forces (16 atoms, 550 three-phonon q-points): 4.4 min on 16 vCPUs (Intel Xeon).", "Together these used 5.8 vCPU-hours."]}}